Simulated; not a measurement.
{"formula": "Cs2AuCl5", "space_group": "I4mm", "property": "spin–orbit splittings at the band edges", "method": {"name": "r²SCAN with spin–orbit coupling", "program": "dft", "known_error": "In our tests on 11 semiconductors with no atom heavier than tellurium, r²SCAN's split-off energies were typically 5% under the measured ones (in Carrier and Wei, arXiv:cond-mat/0403409), while its gaps are usually too narrow, and its spin splittings have had only one test against measurement (Sakano et al., arXiv:1205.3005)."}, "notes": ["The bands, and so the gap, were made self-consistent with spin–orbit coupling, with no atom moved.", "Coordinates of k are in the reciprocal axes of the conventional cell."], "caution": "The crystal's structure or ground state is in some doubt; see the notes after the results.", "structure": {"cell": {"a": 7.099, "c": 10.301}, "sites": [["Cs", "4b", 0, 0.5, 0], ["Au", "2a", 0, 0, 0.241], ["Cl", "2a", 0, 0, 0.9583], ["Cl", "8c", 0.2309, 0.2309, 0.2541]], "relaxed_in": "r²SCAN+rVV10", "starting_structure": "a calculated one from the Alexandria database"}, "values": {"r²SCAN_gap_without_the_coupling_eV": 1.01, "r²SCAN_gap_with_the_coupling_eV": 1.02, "valence_top_at": "near k = (0.04, 0, 0)", "conduction_bottom_at": "zone-boundary point k = (0.5, 0.5, 0.5)", "valence_spin_splitting_meV": 3, "valence_spin_splitting_coefficient_α_eV_Å": "under 0.05", "conduction_spin_splitting_meV": 0}, "ground_state": {"method": "r²SCAN+rVV10", "program": "dft", "energy_above_hull_meV_per_atom": 24, "magnetic_order": "none"}, "notes_on_the_results": {"notes": ["Without the coupling, neither edge is a threefold level that lies clear of the other bands, so no split-off energy is given.", "Spins at the valence edge: the band's two branches lie 3.4 meV apart. The edge lies 0.037 Å⁻¹ from Γ, where time reversal makes them meet, and under 1 meV higher than the band there. Near Γ they have no splitting that is linear in k, or one with a coefficient under 0.05 eV Å. The fit gives about 0.045, which is too small to be resolved here.", "Spins at the conduction edge: the band's two branches lie within 1 meV of each other. The edge is a valley away from the k-points at which time reversal makes them meet, so it has no linear coefficient.", "The remaining notes are on the crystal's structure and ground state.", "In our tests on compounds of Rh, Ir, Pd, Pt or Au with oxygen or a halogen, so narrow a gap in r²SCAN+rVV10 was typically 45 to 65% narrower than HSE06's, which may itself be too wide."]}, "run_times": {"this_property": ["r²SCAN single point, 2 runs (8 atoms): 8 s (75 k-points) and 17 s (144 k-points) on 4 vCPUs (Intel Xeon).", "r²SCAN single point with band energies, 2 runs (8 atoms, 75 k-points): 18 s (bands at 30 k-points) and 20 s (bands at 42 k-points) on 4 vCPUs (Intel Xeon).", "r²SCAN+SOC single point with band energies (8 atoms, 75 k-points, with a search for the band edges over many further k-points): 32 s on 16 vCPUs (Intel Xeon).", "Together these used 13 vCPU-minutes."]}}